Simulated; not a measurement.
{"material": "amorphous SiO₂/largely crystalline HfO₂ with an oxide layer of 50% Eu and 50% La", "family": "dipole layers between amorphous silica and largely crystalline hafnia", "design": {"dopant": "La", "codopant": "Eu", "share": 50}, "added_cations_1e14_per_cm2": {"Eu": 3.63, "La": 3.63}, "method": "Learned potentials made this structure. NEP89 quenched the two films, and PET-MAD relaxed them, and then, with every mass set to 25 u, melted the middle of the stack at 5000 K, held it at 3200 K for 4.5 ps, cooled it to 1400 K in 9 ps and then to 100 K, and relaxed it. r²SCAN in VASP at 420 eV (PAW, Γ point, dipole correction) then relaxed it for up to 12 steps, towards 0.12 eV/Å. Atoms tagged 0 stayed where the potentials put them, and those tagged 2 moved as one body. A threshold shift is the vacuum step of a blank, which is the same stack with a layer of HfO₂, less this stack's. The learned potential is poor for open 4f shells, so it melted Y in place of Eu, and only the DFT relaxation tells the two apart. There Eu is trivalent, with its 4f electrons held in the core, so their levels are left out of the gap. Our DFT code has no PAW file of Eu, Gd or Yb with 4f in the core, so VASP calculated these cells. The undoped ones are our DFT code's.", "check_against_measurements": "This method missed its check: for six elements, differences between mean shifts were 0.32 V off, where 0.25 was allowed and predicting no change gives 0.44. That supports a large change's direction, and not its size. The other quantities are unchecked. No measured shift was compared for Eu.", "limits": "There is no silicon channel, gate metal or fixed charge, and the layer was put at the interface by hand. The potentials have no explicit long-range electrostatics. PET-MAD's energies favour large dipoles more than r²SCAN's do, so it probably exaggerates differences between layers. The slab's free faces can set its gap. The melt's height is fixed by an assumed volume for each oxide, which the added thickness mostly repeats.", "note": "This is one small glass. Its step scatters from glass to glass by 0.6 to 1.2 V, depending on the layer, so only the mean of many is a prediction. A state's shares are of its weight inside VASP's PAW spheres, and another division would give other shares.", "zero_of_the_shifts": "The blank only adds HfO₂ to HfO₂, which should shift nothing, yet its vacuum step lies 0.26 ± 0.05 V from that of the stack with no layer, for an unknown cause. So the zero of these shifts is unsure by about that much, and those from the blank were mostly more negative than the measured ones.", "threshold_shift_of_all_cells_V": {"mean": -0.536, "standard_error": 0.068, "cells": 127, "mean_from_the_stack_with_no_layer": -0.275}, "r2SCAN": {"vacuum_step_hafnia_less_silica_eV": -1.518, "slab_gap_eV": 3.386, "highest_filled_state_shares": {"Si": 0.01, "O": 0.87, "Hf": 0.0, "Eu": 0.11, "La": 0.0}, "lowest_empty_state_shares": {"Si": 0.0, "O": 0.15, "Hf": 0.85, "Eu": 0.0, "La": 0.0}, "threshold_shift_V": 0.099, "largest_force_left_eV_per_angstrom": 0.091, "dopants": {"Eu": {"effective_coordination_number": 5.15, "oxygen_bond_angstrom": 2.282, "share_of_its_oxygens_on_Si": 0.53, "share_of_its_oxygens_on_Hf": 0.37}, "La": {"effective_coordination_number": 4.93, "oxygen_bond_angstrom": 2.397, "share_of_its_oxygens_on_Si": 0.64, "share_of_its_oxygens_on_Hf": 0.27}}, "Si_O_Si_bridges": 41, "oxygens_on_one_Si": 14, "O_O_bonds": 0}, "structure_from_the_learned_potentials": {"cell_angstrom": [10.5, 10.5, 29.0], "elements": "Si O O Si Si Si Si O O Si Si O Si O O O O O O Si O O Si O O O O Si O Si O Si O O O O O O Si O O O Si O Si O Si Si O Si O Si Si O O Si O O O O O O O Si O Si O O O O O O O O O Hf Hf Hf O O O Hf O Hf O Hf O Hf Hf Hf O O O Hf O O Hf Hf O O Hf Hf O O O Hf O O Hf O O Hf O O O O O Hf Hf O O Hf O O Hf O O Hf Hf O O O O O O O O O O O Hf O O O Eu O O O La O O La O O La O O Eu O Eu Eu O La O", "tags": "00011000001101010111011001100101111101110100111110001101111001001010101012121222221222212211211211212121112211121121212211221222211121121121112211111111111111111111", "positions_angstrom": [[0.76, 0.581, 5.697], [4.452, 4.374, 7.863], [8.65, 3.185, 6.586], [3.544, 3.525, 12.058], [9.785, 5.027, 10.253], [4.683, 7.5, 6.396], [5.706, 1.906, 5.789], [0.191, 9.733, 6.403], [2.17, 0.05, 5.044], [8.631, 1.666, 5.997], [6.289, 7.292, 10.403], [4.667, 7.309, 10.155], [9.533, 9.768, 7.546], [2.772, 6.48, 14.228], [4.379, 6.017, 5.783], [0.107, 4.177, 11.339], [1.183, 1.844, 6.622], [1.649, 0.235, 10.703], [8.425, 5.346, 11.047], [8.378, 0.877, 12.641], [5.341, 3.475, 5.524], [5.842, 10.478, 9.262], [6.609, 7.256, 13.288], [3.704, 10.429, 7.299], [3.813, 7.754, 7.752], [4.367, 10.256, 11.375], [0.061, 6.468, 9.901], [9.352, 4.511, 7.19], [2.787, 3.875, 5.886], [1.724, 5.824, 13.161], [4.206, 8.718, 5.406], [1.751, 3.025, 16.541], [10.152, 9.995, 9.062], [8.123, 7.179, 13.882], [1.155, 4.515, 16.445], [6.927, 0.704, 11.775], [7.197, 1.58, 5.246], [6.756, 8.797, 10.785], [3.255, 4.292, 8.999], [5.748, 6.416, 14.382], [8.646, 0.603, 7.239], [3.75, 3.946, 10.488], [1.56, 3.396, 6.833], [2.054, 3.38, 8.378], [3.376, 7.253, 9.19], [2.339, 4.35, 12.842], [1.017, 7.471, 10.664], [3.146, 0.824, 10.85], [2.165, 8.179, 9.739], [7.62, 7.162, 7.545], [9.89, 1.242, 5.003], [4.726, 0.668, 8.329], [6.004, 10.218, 10.873], [3.088, 1.96, 11.976], [8.622, 8.436, 7.542], [0.106, 10.198, 10.616], [7.063, 6.841, 9.054], [3.705, 1.335, 9.417], [4.805, 3.74, 13.001], [9.582, 4.357, 8.786], [0.354, 4.46, 6.554], [0.148, 8.699, 11.329], [4.675, 0.869, 5.069], [4.265, 4.461, 6.238], [9.569, 0.53, 11.533], [3.661, 10.243, 5.674], [2.701, 5.804, 9.101], [8.454, 5.859, 6.961], [1.932, 6.853, 11.871], [5.608, 1.663, 7.406], [6.366, 6.552, 11.84], [6.298, 7.531, 6.658], [1.977, 6.769, 18.216], [6.487, 1.507, 23.994], [0.716, 8.835, 16.336], [5.049, 1.506, 22.468], [6.005, 1.618, 18.4], [10.305, 5.002, 22.464], [6.162, 10.255, 22.182], [8.932, 5.0, 23.932], [3.636, 6.762, 21.989], [10.299, 1.506, 22.466], [2.97, 2.528, 15.652], [5.047, 8.508, 22.474], [3.634, 10.259, 21.986], [7.635, 10.255, 23.566], [8.894, 3.246, 21.981], [3.314, 6.787, 19.846], [7.637, 6.754, 23.567], [7.638, 3.251, 23.564], [10.01, 10.296, 18.391], [2.148, 10.399, 18.108], [3.676, 8.511, 23.946], [0.793, 5.109, 18.451], [9.993, 3.218, 18.361], [8.888, 6.756, 21.982], [3.496, 10.25, 19.818], [8.78, 10.196, 19.949], [1.235, 8.506, 23.994], [10.023, 5.032, 20.233], [2.385, 6.756, 23.571], [8.635, 3.282, 19.855], [6.17, 3.254, 22.173], [10.003, 1.521, 20.362], [2.224, 4.946, 19.919], [3.399, 3.206, 19.901], [0.921, 3.254, 22.173], [6.493, 5.002, 23.994], [0.77, 1.426, 18.723], [7.328, 3.328, 18.245], [4.719, 6.74, 18.4], [2.386, 3.254, 23.568], [5.044, 10.231, 18.346], [2.254, 8.589, 19.896], [0.914, 6.756, 22.18], [4.76, 8.508, 20.307], [0.912, 10.257, 22.18], [8.673, 6.712, 19.814], [2.382, 10.257, 23.57], [8.928, 8.506, 23.937], [7.499, 4.982, 20.154], [5.97, 8.335, 18.444], [3.678, 1.506, 23.943], [3.643, 3.252, 21.985], [5.991, 4.948, 18.642], [6.162, 6.757, 22.183], [1.241, 5.003, 23.994], [10.299, 8.507, 22.466], [5.054, 5.003, 22.47], [5.846, 4.942, 16.617], [9.969, 6.737, 18.227], [10.022, 8.439, 20.277], [8.884, 10.257, 21.98], [4.723, 4.967, 20.328], [4.788, 1.499, 20.296], [6.488, 8.505, 23.997], [2.088, 3.033, 18.188], [7.519, 8.644, 19.694], [1.235, 1.509, 23.995], [7.539, 1.287, 19.682], [0.802, 8.491, 18.316], [6.739, 1.262, 16.551], [3.681, 5.005, 23.939], [8.928, 1.501, 23.939], [9.082, 4.547, 12.919], [8.544, 2.346, 13.299], [5.976, 8.753, 13.335], [1.641, 9.651, 13.862], [4.23, 4.663, 14.984], [4.155, 9.876, 15.106], [6.706, 8.521, 16.575], [8.674, 2.63, 16.107], [8.496, 4.556, 15.22], [4.737, 3.209, 18.378], [3.589, 8.544, 13.288], [0.202, 6.018, 13.621], [7.283, 6.572, 18.254], [6.322, 10.051, 15.147], [8.399, 10.314, 13.901], [7.369, 6.3, 15.952], [2.226, 0.065, 15.764], [2.236, 1.458, 20.147], [10.23, 8.486, 14.158], [0.656, 1.772, 16.493]]}, "structure_after_r2SCAN": {"cell_angstrom": [10.5, 10.5, 29.0], "elements": "Si O O Si Si Si Si O O Si Si O Si O O O O O O Si O O Si O O O O Si O Si O Si O O O O O O Si O O O Si O Si O Si Si O Si O Si Si O O Si O O O O O O O Si O Si O O O O O O O O O Hf Hf Hf O O O Hf O Hf O Hf O Hf Hf Hf O O O Hf O O Hf Hf O O Hf Hf O O O Hf O O Hf O O Hf O O O O O Hf Hf O O Hf O O Hf O O Hf Hf O O O O O O O O O O O Hf O O O Eu O O O La O O La O O La O O Eu O Eu Eu O La O", "tags": "00011000001101010111011001100101111101110100111110001101111001001010101012121222221222212211211211212121112211121121212211221222211121121121112211111111111111111111", "positions_angstrom": [[0.76, 0.581, 5.697], [4.452, 4.374, 7.863], [8.65, 3.185, 6.586], [3.578, 3.411, 12.02], [9.8, 4.998, 10.241], [4.683, 7.5, 6.396], [5.706, 1.906, 5.789], [0.191, 9.733, 6.403], [2.17, 0.05, 5.044], [8.631, 1.666, 5.997], [6.255, 7.208, 10.369], [4.626, 7.339, 10.164], [9.533, 9.768, 7.546], [2.806, 6.346, 14.138], [4.379, 6.017, 5.783], [0.156, 4.132, 11.288], [1.183, 1.844, 6.622], [1.638, 0.159, 10.687], [8.449, 5.316, 11.038], [8.349, 0.709, 12.614], [5.341, 3.475, 5.524], [5.836, 10.42, 9.232], [6.56, 6.932, 13.204], [3.704, 10.429, 7.299], [3.813, 7.754, 7.752], [4.354, 10.162, 11.317], [0.044, 6.433, 9.834], [9.352, 4.511, 7.19], [2.787, 3.875, 5.886], [1.734, 5.687, 13.107], [4.206, 8.718, 5.406], [1.639, 2.698, 16.392], [10.159, 9.976, 9.046], [8.101, 6.857, 13.74], [1.053, 4.193, 16.323], [6.894, 0.578, 11.776], [7.197, 1.58, 5.246], [6.752, 8.699, 10.772], [3.265, 4.27, 9.0], [5.77, 6.057, 14.308], [8.646, 0.603, 7.239], [3.787, 3.892, 10.473], [1.56, 3.396, 6.833], [2.054, 3.38, 8.378], [3.359, 7.242, 9.175], [2.371, 4.228, 12.796], [0.991, 7.414, 10.619], [3.134, 0.743, 10.82], [2.146, 8.157, 9.737], [7.62, 7.162, 7.545], [9.89, 1.242, 5.003], [4.726, 0.668, 8.329], [5.99, 10.118, 10.83], [3.072, 1.869, 11.944], [8.622, 8.436, 7.542], [0.097, 10.136, 10.597], [7.025, 6.789, 9.019], [3.703, 1.312, 9.416], [4.834, 3.554, 12.979], [9.582, 4.357, 8.786], [0.354, 4.46, 6.554], [0.107, 8.625, 11.279], [4.675, 0.869, 5.069], [4.265, 4.461, 6.238], [9.544, 0.45, 11.506], [3.661, 10.243, 5.674], [2.711, 5.783, 9.117], [8.454, 5.859, 6.961], [1.868, 6.731, 11.817], [5.608, 1.663, 7.406], [6.273, 6.333, 11.723], [6.298, 7.531, 6.658], [1.799, 6.413, 18.073], [6.316, 1.121, 23.806], [0.599, 8.479, 16.2], [4.878, 1.12, 22.28], [5.863, 1.267, 18.274], [10.133, 4.615, 22.276], [5.99, 9.868, 21.993], [8.76, 4.614, 23.744], [3.464, 6.375, 21.8], [10.128, 1.119, 22.277], [2.873, 2.246, 15.5], [4.875, 8.121, 22.286], [3.462, 9.873, 21.797], [7.463, 9.868, 23.378], [8.722, 2.859, 21.792], [3.154, 6.409, 19.665], [7.466, 6.367, 23.378], [7.466, 2.864, 23.376], [9.864, 9.932, 18.213], [1.988, 10.017, 17.986], [3.504, 8.125, 23.758], [0.627, 4.762, 18.29], [9.869, 2.848, 18.219], [8.716, 6.369, 21.793], [3.338, 9.882, 19.65], [8.636, 9.823, 19.771], [1.064, 8.12, 23.805], [9.876, 4.666, 20.068], [2.213, 6.369, 23.382], [8.502, 2.909, 19.694], [5.999, 2.868, 21.984], [9.866, 1.133, 20.19], [2.078, 4.568, 19.72], [3.247, 2.836, 19.721], [0.749, 2.867, 21.985], [6.321, 4.616, 23.806], [0.632, 1.054, 18.564], [7.173, 2.96, 18.16], [4.55, 6.368, 18.229], [2.215, 2.867, 23.379], [4.887, 9.872, 18.205], [2.117, 8.215, 19.725], [0.742, 6.369, 21.992], [4.601, 8.122, 20.146], [0.74, 9.87, 21.991], [8.523, 6.351, 19.669], [2.211, 9.87, 23.382], [8.756, 8.119, 23.748], [7.37, 4.608, 20.019], [5.81, 7.968, 18.339], [3.506, 1.12, 23.754], [3.471, 2.866, 21.796], [5.864, 4.576, 18.53], [5.991, 6.37, 21.994], [1.069, 4.617, 23.805], [10.127, 8.12, 22.278], [4.882, 4.617, 22.281], [5.828, 4.588, 16.518], [9.78, 6.361, 18.05], [9.88, 8.066, 20.102], [8.712, 9.87, 21.791], [4.563, 4.595, 20.169], [4.634, 1.137, 20.131], [6.316, 8.118, 23.808], [1.963, 2.633, 18.032], [7.372, 8.29, 19.564], [1.064, 1.123, 23.806], [7.405, 0.893, 19.516], [0.662, 8.139, 18.162], [6.633, 0.975, 16.46], [3.51, 4.618, 23.75], [8.756, 1.114, 23.751], [9.078, 4.392, 12.912], [8.512, 2.151, 13.327], [5.933, 8.425, 13.257], [1.574, 9.381, 13.701], [4.162, 4.436, 14.95], [4.091, 9.605, 14.924], [6.61, 8.206, 16.522], [8.584, 2.28, 15.961], [8.585, 4.274, 15.241], [4.595, 2.857, 18.221], [3.554, 8.351, 13.07], [0.229, 5.847, 13.625], [7.09, 6.237, 18.209], [6.261, 9.759, 15.063], [8.381, 10.101, 13.828], [7.403, 6.0, 15.918], [2.16, -0.231, 15.622], [2.092, 1.088, 19.983], [10.154, 8.244, 14.038], [0.534, 1.449, 16.333]]}, "run_times": ["melt and quench of 2 cells with the learned potential PET-MAD, 64 runs (164 atoms): 2,066 to 4,894 s each on 4 vCPUs (AMD EPYC, Intel Xeon).", "r²SCAN relaxation in VASP, 127 runs (164 atoms): 2,316 to 6,812 s each on 16 vCPUs (AMD EPYC, Intel Xeon).", "HSE06 single point in VASP, 4 runs (164 atoms): 1,960 to 2,099 s each on 16 vCPUs (AMD EPYC)."]}